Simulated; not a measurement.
{"formula": "Mg2InSbN4", "space_group": "Pmn2_1", "property": "point defect", "of": {"defect": "Mg on In's site"}, "method": {"name": "r²SCAN supercell at one k-point, searched from several starting structures in PBEsol, relaxed in VASP, given its energies by single points in our DFT code, corrected for its size, and set against HSE06's band edges", "program": "VASP 6.6.1 for the supercells' structures, with our DFT code for their energies, our DFT code for the band edges and the permittivity, and pydefect 0.10.1 for the correction", "known_error": "This sort of defect wasn't checked systematically, but donors' levels deeper than 0.1 eV were 0.4 eV from measured ones on average, and anion vacancies' 0.6 eV, and localised holes were up to 0.8 eV too deep; formation energies were 0.5 eV off for Schottky and Frenkel pairs, nearly all in halides, and a like calculation of neutral oxygen vacancies was 0.8 eV off. All those tests but the oxygen vacancies' had VASP's energies for the supercells, and not our DFT code's. The cells weren't relaxed again in our DFT code, which would usually change the energies only slightly. A capture's relaxation and emission peak are more sensitive to that."}, "notes": ["Charges from +3 to −1 were calculated, in a supercell of 64 atoms whose images lie 10.6 Å apart. There, at one mean-value k-point, away from Γ, VASP relaxed 16 defect structures with PBEsol, and then, with r²SCAN, the best at each charge that the defect held. A relaxation stops, often at its first step in the second functional, once it is predicted to gain under 4 meV more in the first or 8 meV in the second, and that gain is counted. One that runs out of steps may have up to 50 meV left. The size correction (after Kumagai and Oba) uses a static permittivity of 8.4 to 10.4 by axis.", "The remaining notes are on the crystal's structure and ground state.", "The gap in r²SCAN is typically 20 to 30% too narrow, by our tests."], "caution": "Some of these results are doubtful; see the notes after them.", "values": {"host_band_gap_eV": 2.24, "stable_charges": null, "transition_levels": [{"charges": "+2/+1", "above_valence_band_eV": null, "below_conduction_band_eV": null}, {"charges": "+1/0", "above_valence_band_eV": null, "below_conduction_band_eV": null}, {"charges": "0/-1", "above_valence_band_eV": null, "below_conduction_band_eV": null}], "formation_energy_with_fermi_level_at_valence_band_top_eV": {"+2": null, "+1": null, "0": 1.59, "-1": 2.15}, "formation_energy_with_fermi_level_in_mid_gap_eV": 1.03, "growth_for_these_energies": {"chemical_potentials_from_elements_at_0_K_eV": {"Mg": -1.54, "In": -0.39}, "in_equilibrium_with": ["solid InSb from the Materials Project", "solid Mg₃N₂ from the Materials Project", "solid Mg₂SbN₃ from the Materials Project"]}, "opposite_growth": {"chemical_potentials_from_elements_at_0_K_eV": {"Mg": -1.54, "In": -0.2}, "in_equilibrium_with": ["solid Mg₃N₂ from the Materials Project", "solid InN from the Materials Project"], "adds_to_formation_energy_eV": 0.19}, "unpaired_electrons": {"+2": null, "+1": 0, "0": 1, "-1": 0}, "capture_of_a_carrier": {"charge_before": 0, "captures": "electron", "zero_phonon_line_eV": 1.68, "relaxation_energy_eV": 0.4, "mean_phonon_energy_meV": 56, "huang_rhys_factor": 7.3, "classical_barrier_to_nonradiative_capture_eV": 1.01, "emission_peak_if_radiative_eV": 1.27, "emission_width_at_300_K_eV": 0.4}}, "structure": {"cell": {"a": 6.831, "b": 5.943, "c": 5.486}, "sites": [["Mg", "4b", 0.2492, 0.167, 0], ["In", "2a", 0, 0.3351, 0.4989], ["Sb", "2a", 0, 0.6701, 0.9952], ["N", "2a", 0, 0.349, 0.1022], ["N", "2a", 0, 0.6779, 0.632], ["N", "4b", 0.2355, 0.8337, 0.1177]], "relaxed_in": "r²SCAN", "starting_structure": "a calculated one from the Alexandria database"}, "ground_state": {"method": "r²SCAN", "program": "our DFT code", "energy_above_hull_meV_per_atom": 7, "magnetic_order": "none"}, "notes_on_the_results": {"notes": ["Aligned by the mean electrostatic potential, HSE06's valence-band top lies 0.54 eV below r²SCAN's, and its conduction-band bottom 0.16 eV above r²SCAN's, whose gap is 1.55 eV with the supercell's settings. These values leave out spin–orbit coupling, which hardly changes the ground state's gap. Unless it is said below, a deep level stays put while those edges move, so its depth changes by that edge's shift.", "The formation energies and levels are from single points in our DFT code with r²SCAN, at the same k-point, on the structures that VASP relaxed: the perfect cell's and the defect's at charges of +3, +2, +1, 0 and −1, and also as the trapped hole distorts it. The elements' energies are our DFT code's too, as the chemical potentials are. The structures, the spins, the orbitals that decide which states count and the relaxation that follows a capture are VASP's. So are r²SCAN's own gap and band edges above.", "At the level (0/−1) the hole is localised on a single N (one with 3 Mg and 1 Sb neighbours), though it is at the point of spreading. Its energy is taken from the orbital that it empties, in the distorted cell with that orbital filled, since r²SCAN would spread it out, and moves with the valence-band top from r²SCAN to HSE06.", "At a charge of −1, it has 4 N at 2.11 Å, where In had 4 N at 2.17 Å. At a charge of +2, with one unpaired electron and 81% of the atoms' spin on two N, it has 4 N at 1.98 to 2.17 Å, where In had 4 N at 2.17 Å, and lies 0.4 Å off the site, and 2 N atoms have moved 1.1 to 1.2 Å off their sites, and two N have formed a bond of 1.35 Å. At a charge of 0 the defect has the localised hole. 49% of its orbital is on one N, with 11% on another N nearby. The first N's bond to Sb, of 1.98 Å, lengthens by 0.05 Å, and its 3 bonds to Mg, of 2.07 to 2.11 Å, lengthen by between 0.04 and 0.12 Å.", "By these energies the crystal can't form from N₂ at 1000 K and 1 bar (−1.03 eV for N), so, of the growths that its competing phases allow, the one that needs the least of that gas is taken, whether or not it is the best. These energies put the crystal 1 meV per atom above its competing phases of other formulas, which is within the functional's error, so it is taken as level with them, which narrows the chemical potentials' range or fixes them.", "At a charge of 0 the defect can capture an electron from the conduction-band bottom, which frees 1.68 eV. The atoms then move, by 1.3 amu^½ Å in mass-weighted distance, and give 0.40 eV to phonons, so the emission peaks at 1.27 eV. Of that relaxation, 0.14 eV is the correction for the cell's size, mostly for the ions' polarisation beyond it. The motion and its forces are only those within the cell. By the forces that set off that motion, the phonons' mean energy is 56 meV, and so the Huang–Rhys factor is 7.3. That makes the band 0.35 eV wide at half its height in the cold, and 0.40 eV at 300 K. The two states' parabolas cross 1.0 eV up, which is the classical barrier to capture without light. Any error in HSE06's gap passes into these energies. Stiff modes rule the phonons' mean energy, so the Huang–Rhys factor is a lower bound. In our tests in GaN, this method's emission peaks were 0.15 to 0.9 eV too low.", "The closed shell at a charge of +1 came out unstable beside a stable open one, from whose structure it wasn't started. So a lower form or spin of it may have been missed, and its energy and levels aren't settled.", "These numbers aren't settled, and are only for information. With the Fermi level at the valence-band top, the formation energy came out at 2.05 eV at a charge of +1.", "With the Fermi level less than 0.09 eV below the conduction-band bottom its energy is below zero, so it would form until it had pushed the Fermi level back.", "Its structure at a charge of +1 isn't described here, and may differ by bonds that are broken or made. Only the nearest neighbours are listed, so longer bonds may be left out.", "With two or more holes, this defect may have a lower structure than the search found, since the atoms around it can then bond or move in more ways than were tried. So the values that this is likeliest to change aren't given, and the others are for the structures that were found."]}, "run_times": {"this_property": ["Our DFT code, r²SCAN single point, 8 runs: from 11 s (16 atoms, 48 k-points) to 63 s (64 atoms, 1 k-point, spin-polarised, charged cell) on 4 vCPUs, summing to 4.5 min.", "Our DFT code, HSE06 single point (16 atoms, 54 k-points): 61 s on 16 vCPUs (AMD EPYC).", "Our DFT code, r²SCAN single point with band energies, 2 runs (16 atoms, 108 k-points): 18 s (bands at 4 k-points) and 32 s (bands at 14 k-points) on 4 vCPUs.", "Our DFT code, r²SCAN DFPT Γ-point phonons, permittivity and Born charges with their ground state (16 atoms, 72 k-points, 336-point k-mesh for the density and further k-points of its own for the field's response): 2.9 min on 16 vCPUs (AMD EPYC).", "pydefect, finite-size charge corrections, 21 runs: 2 to 3 s each on 4 vCPUs, summing to 55 s.", "Its runs, timed or not, include those on the perfect crystal, and any on an element, but not those behind its hull of competing phases."]}}